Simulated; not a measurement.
{"formula": "YbCu", "space_group": "Pnma", "property": "surface energy and work function", "of": {"face": "(2 1 0)", "termination": "Cu, with Yb at 0.21 Å beneath it as cut"}, "method": {"name": "r²SCAN on a slab", "program": "dft", "known_error": "In our r²SCAN tests, work functions were 0.2 eV too low on average and up to 0.7 (37 faces of 16 crystals), and five elements' mean surface energies within 21% of measurement; compounds' are untested."}, "notes": ["The surface stress is rough: in our test on one face of a metal, it went from 0.8 to 1.9 N/m with the mesh and the thickness.", "The cut breaks 19.3 Yb–Cu (2.93 to 2.98 Å), 9.6 Yb–Yb (3.64 to 3.66 Å) and 3.2 Cu–Cu (2.50 Å) bonds per nm², for the two new faces together.", "The slab is bare and stoichiometric. A learned potential (PET-OMat) chose its cut and starting positions, from which r²SCAN relaxed it. A reconstruction may have been missed, and no other thickness was tried.", "The values leave out spin–orbit coupling.", "The remaining notes are on the crystal's structure and ground state.", "r²SCAN binds trivalent Yb too weakly, by about 0.6 eV for each Yb atom beyond its usual error, and divalent YbCl₂ by 0.4, in our tests against measurement. It also puts Yb's filled 4f levels too high, which narrows the gap of a compound of divalent Yb or closes it."], "caution": "The crystal's structure or ground state is in some doubt; see the notes after the results.", "values": {"surface_energy_J_per_m2": 0.93, "work_function_eV": 3.17, "tensile_surface_stress_averaged_over_directions_N_per_m": 0.3, "outer_atoms_move_out_from_slab_middle_A": {"Cu": -0.2}}, "structure": {"cell": {"a": 7.36, "b": 4.189, "c": 5.586}, "sites": [["Yb", "4c", 0.1798, 0.25, 0.1279], ["Cu", "4c", 0.0323, 0.25, 0.6142]], "relaxed_in": "r²SCAN", "starting_structure": "a measured one from the Crystallography Open Database", "slab": {"atoms": 40, "thickness_A": 13.8, "surface_cell": {"a": 5.59, "b": 11.15, "gamma": 90.0}}}, "ground_state": {"method": "r²SCAN", "program": "dft", "energy_above_hull_meV_per_atom": 0, "magnetic_order": "none"}, "notes_on_the_results": {"notes": ["The remaining notes are on the crystal's structure and ground state.", "Its volume ends 7% smaller than in the measured structure from which it began, which is beyond the usual error.", "Spin–orbit coupling takes the ground state's density of states at the Fermi level from 0.81 to 2.38 per eV per atom. So large a change may come from a sharp peak, and is then unreliable."]}, "run_times": {"this_property": ["The learned potential PET-OMat, first guess at the structure, which DFT may not use (8 atoms): 11 s on 4 vCPUs (AMD EPYC).", "The learned potential PET-OMat, screening and relaxations of candidate slabs, 3 runs (at most 112 atoms): from 37 s (1 face) to 3.3 min (14 faces) on 16 vCPUs (AMD EPYC), summing to 5.0 min.", "r²SCAN relaxation in a fixed cell, 4 runs (cell with vacuum): from 17 s (16 atoms, 63 k-points, 4 steps) to 68 s (40 atoms, 28 k-points, 4 steps) on 16 vCPUs (AMD EPYC), summing to 2.5 min.", "r²SCAN single point, 7 runs: from 14 s (8 atoms, 1,170 k-points) to 84 s (40 atoms, 50 k-points, cell with vacuum) on 16 vCPUs, summing to 5.2 min.", "Together these used 3.4 vCPU-hours.", "These runs were for 4 cuts of its faces together."]}}